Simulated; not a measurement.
{"formula": "Rb6MgCl8", "space_group": "Fm-3m", "property": "orbital make-up of the electronic states", "method": {"name": "r²SCAN+rVV10, with Löwdin's projections of the states", "program": "our DFT code", "known_error": "In our tests on 61 crystals, our DFT code and VASP agreed within 0.05 eV on a centre and 1 point on a share nine times in ten, but another choice of orbitals often changes a share by 10 to 60% of itself, and typically moves a centre by 0.1 eV, or by 0.3 for an early metal's d and 0.7 for a metal's p."}, "notes": ["Our DFT code projects the states on free atoms' orbitals, made orthogonal by Löwdin's method, and our own script averages over energy, so counts and shares are approximate.", "A shell's centre is the mean energy of the middle 80% of its filled states, over all its element's atoms, and its marks are the means around their 10% and 90% points. Its count includes its share of the bonds, so a formally empty shell has one too.", "Energies are from the valence-band top, and states are counted down to −17 eV. A shell may have gaps between its marks, so its centre is a mean and needn't be a level. Weight in a distant band can pull a mark far out, and the centre too.", "The shares of the highest filled and the lowest empty state are means over any states that are degenerate with them. Those within 0.3 eV can differ, since a flatter band nearby can outweigh that state.", "These states are calculated without spin–orbit coupling, which would split Rb 4p.", "The remaining notes are on the crystal's structure and ground state.", "The gap of a halide in r²SCAN+rVV10 is typically 25 to 35% too narrow, by our tests."], "caution": "Some of these results are doubtful; see the notes after them.", "values": {"filled_shells": {"Rb 4p": {"electrons_per_atom": 6.0, "centre_eV": -8.38, "lower_mark_eV": -8.5, "upper_mark_eV": -8.3}, "Cl 3p": {"electrons_per_atom": 5.8, "centre_eV": -0.65, "lower_mark_eV": -1.5, "upper_mark_eV": -0.1}}, "shares_within_0.3_eV_of_the_valence_band_top_percent": {"Cl 3p": 98, "the rest": 2}, "shares_within_0.3_eV_of_the_conduction_band_bottom_percent": {"Cl 3p": 2, "the rest": 98}, "shares_of_the_highest_filled_state_percent": {"Cl 3p": 98, "the rest": 2}, "shares_of_the_lowest_empty_state_percent": {"the rest": 100}}, "structure": {"cell": {"a": 12.837}, "sites": [["Rb", "24d", 0, 0.25, 0.25], ["Mg", "4a", 0, 0, 0], ["Cl", "8c", 0.25, 0.25, 0.25], ["Cl", "24e", 0.1998, 0, 0]], "relaxed_in": "r²SCAN+rVV10", "starting_structure": "a calculated one, made by putting other elements into a structure from the Materials Project or the Crystallography Open Database and relaxing it with the learned potential PET-OMat"}, "ground_state": {"method": "r²SCAN+rVV10", "program": "our DFT code", "energy_above_hull_meV_per_atom": 39, "magnetic_order": "none"}, "notes_on_the_results": {"notes": ["The highest energy at which Rb 4p holds most of the states is −8.24 eV, and the next band begins 5.90 eV above that.", "The rest of the states lies in shells that aren't named, such as most elements' outer s, or in no orbital, as between the atoms. At the conduction-band bottom it is so large that the named shells are a poor description. Most metals' empty p shells aren't projected on, so their neighbours' counts and shares take in part of that weight."]}, "run_times": {"this_property": ["Our DFT code, r²SCAN+rVV10 single point with density of states (15 atoms, 4×4×4 k-mesh, 8×8×8 k-mesh for the density of states): 20 s on 16 vCPUs (Intel Xeon)."]}}